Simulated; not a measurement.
{"formula": "AgPS3", "space_group": "C2/m", "property": "orbital make-up of the electronic states", "method": {"name": "r²SCAN, with Löwdin's projections of the states", "program": "our DFT code", "known_error": "In our tests on 61 crystals, our DFT code and VASP agreed within 0.05 eV on a centre and 1 point on a share nine times in ten, but another choice of orbitals often changes a share by 10 to 60% of itself, and typically moves a centre by 0.1 eV, or by 0.3 for an early metal's d and 0.7 for a metal's p."}, "notes": ["Our DFT code projects the states on free atoms' orbitals, made orthogonal by Löwdin's method, and our own script averages over energy, so counts and shares are approximate.", "A shell's centre is the mean energy of the middle 80% of its filled states, over all its element's atoms, and its marks are the means around their 10% and 90% points. Its count includes its share of the bonds, so a formally empty shell has one too.", "Energies are from the valence-band top, and states are counted down to −12 eV, or −17 for P 3p and S 3p. A shell may have gaps between its marks, so its centre is a mean and needn't be a level. Weight in a distant band can pull a mark far out, and the centre too.", "The shares of the highest filled and the lowest empty state are means over any states that are degenerate with them. Those within 0.3 eV can differ, since a flatter band nearby can outweigh that state.", "The rest of the states lies in shells that aren't named, such as most elements' outer s, or in no orbital, as between the atoms. Most metals' empty p shells aren't projected on, so their neighbours' counts and shares take in part of that weight.", "The remaining notes are on the crystal's structure and ground state.", "r²SCAN puts Cu's and Ag's filled d levels too high, so such a compound's gap is typically 0.6 to 1.1 eV too narrow, and can close."], "caution": "The crystal's structure or ground state is in some doubt; see the notes after the results.", "values": {"filled_shells": {"Ag 4d": {"electrons_per_atom": 9.9, "centre_eV": -2.88, "lower_mark_eV": -3.9, "upper_mark_eV": -1.2}, "P 3p": {"electrons_per_atom": 2.8, "centre_eV": null, "lower_mark_eV": null, "upper_mark_eV": -3.7}, "S 3p": {"electrons_per_atom": 4.5, "centre_eV": -3.11, "lower_mark_eV": -6.8, "upper_mark_eV": -0.6}}, "shares_within_0.3_eV_of_the_valence_band_top_percent": {"S 3p": 72, "Ag 4d": 24, "P 3p": 1, "the rest": 4}, "shares_within_0.3_eV_of_the_conduction_band_bottom_percent": {"S 3p": 52, "P 3p": 18, "Ag 4d": 1, "the rest": 29}, "shares_of_the_highest_filled_state_percent": {"S 3p": 72, "Ag 4d": 23, "P 3p": 1, "the rest": 4}, "shares_of_the_lowest_empty_state_percent": {"S 3p": 53, "P 3p": 19, "Ag 4d": 1, "the rest": 28}}, "structure": {"cell": {"a": 11.596, "b": 7.023, "c": 7.058, "beta": 129.25}, "sites": [["Ag", "4g", 0, 0.2298, 0], ["P", "4i", 0.1524, 0, 0.5886], ["S", "4h", 0, 0.2215, 0.5], ["S", "4i", 0.2, 0, 0.3599], ["S", "4i", 0.3228, 0, 0.9469]], "relaxed_in": "r²SCAN", "starting_structure": "a measured one from the Crystallography Open Database"}, "ground_state": {"method": "r²SCAN", "program": "our DFT code", "energy_above_hull_meV_per_atom": 6, "magnetic_order": "none"}, "notes_on_the_results": {"notes": ["Part of P 3p lies far down, among the s bands, which pull its lower mark down to −13.8 eV, and can pull its centre too, which comes out at −7.95 eV, so neither is given as a value.", "The remaining notes are on the crystal's structure and ground state.", "Its volume ends 5% larger than in the measured structure from which it began, which is beyond the usual error."]}, "run_times": {"this_property": ["Our DFT code, r²SCAN single point with density of states (10 atoms, 5×5×5 k-mesh, 11×11×11 k-mesh for the density of states): 15 s on 16 vCPUs (AMD EPYC)."]}}